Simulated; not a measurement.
{"formula": "Rb8Br3Cl4", "space_group": "C2/m", "property": "relaxed structure and formation energy", "method": {"name": "r²SCAN+rVV10", "program": "dft"}, "notes": ["A learned potential took the relaxation's first steps, and DFT finished it. No distortion of lower symmetry was looked for, except any that an order of spins or orbitals brings, so the crystal may be unstable against one.", "A label such as Rb1 counts that element's sites, in the structure's order.", "The formation energy is relative to bcc Rb, solid Br₂ and Cl₂ molecules.", "Our list of phases has no other structure of this formula, so none was compared.", "Its gap is called direct or indirect in the zone of the magnetic cell, which is twice as large as the crystal's primitive cell and folds its bands.", "r²SCAN+rVV10 can choose the wrong magnetic order, or give one to a crystal that really has none."], "structure": {"cell": {"a": 13.415, "b": 13.419, "c": 9.487, "beta": 134.97}, "sites": [["Rb", "4g", 0, 0.2541, 0], ["Rb", "4h", 0, 0.2531, 0.5], ["Rb", "4i", 0.2567, 0, 0.5079], ["Rb", "4i", 0.2578, 0, 0.0072], ["Br", "2a", 0, 0, 0], ["Br", "4e", 0.25, 0.25, 0], ["Cl", "2b", 0, 0.5, 0], ["Cl", "2d", 0, 0.5, 0.5], ["Cl", "4f", 0.25, 0.25, 0.5]], "relaxed_in": "r²SCAN+rVV10", "before_relaxation": {"source": "a calculated one from the Alexandria database", "space_group": "C2/m", "cell": {"a": 13.745, "b": 13.753, "c": 9.711, "beta": 134.89}, "sites": [["Rb", "4g", 0, 0.2536, 0], ["Rb", "4h", 0, 0.2548, 0.5], ["Rb", "4i", 0.2573, 0, 0.5073], ["Rb", "4i", 0.2597, 0, 0.0111], ["Br", "2a", 0, 0, 0], ["Br", "4e", 0.25, 0.25, 0], ["Cl", "2b", 0, 0.5, 0], ["Cl", "2d", 0, 0.5, 0.5], ["Cl", "4f", 0.25, 0.25, 0.5]]}}, "values": {"formation_energy_eV_per_atom": -1.979, "energy_above_hull_meV_per_atom": 32, "cohesive_energy_eV_per_atom": 3.07, "band_gap_eV": 0.53, "gap_is_direct": false, "least_direct_gap_eV": 0.76, "density_g_per_cm3": 2.93, "volume_Å3_per_atom": 40.28, "magnetic_order": "antiferromagnetic", "kind_of_order_is_decided_in_this_method": true, "net_moment_μB_per_formula_unit": 0.0, "dimensions_of_bonding": 3, "is_polar": false, "nearest_neighbours_Å": {"Rb–Cl": 3.3, "Rb–Br": 3.35}, "neighbours": {"Rb1": "3 Cl (1 at 3.30 and 2 at 3.36 Å) and 3 Br (2 at 3.35 and 1 at 3.41 Å) [RbCl₃Br₃ octahedron]", "Rb2": "3 Cl (1 at 3.31 and 2 at 3.35 Å) and 2 Br at 3.36 Å [RbCl₃Br₂ square pyramid]", "Rb3": "4 Cl (1 at 3.30, 1 at 3.32 and 2 at 3.36 Å) and 1 Br at 3.41 Å [RbCl₄Br square pyramid]", "Rb4": "2 Cl at 3.30 and 3.31 Å and 3 Br (2 at 3.36 and 1 at 3.41 Å) [RbCl₂Br₃ square pyramid]", "Br1": "6 Rb at 3.41 Å", "Br2": "6 Rb (2 at 3.35 and 4 at 3.36 Å)", "Cl1 and Cl2": "6 Rb at 3.30 to 3.32 Å", "Cl3": "6 Rb (2 at 3.35 and 4 at 3.36 Å)"}, "lowest_mixture_of_other_formulas": [{"formula": "RbCl", "space_group": "Pm-3m", "share_of_atoms": 0.533, "formation_energy_eV_per_atom": -2.282, "structure_is_from": "the Materials Project"}, {"formula": "RbBr", "space_group": "Pm-3m", "share_of_atoms": 0.4, "formation_energy_eV_per_atom": -1.985, "structure_is_from": "the Materials Project"}, {"formula": "Rb", "share_of_atoms": 0.067}], "energy_above_that_mixture_meV_per_atom": 32}, "notes_on_the_results": {"notes": ["The hull is built from a list of measured and predicted phases of these elements, in the same method. Most of those were relaxed by a learned potential and then loosely by DFT, which in a few left the potential's cell as it was. Unlike the crystal, the competing phases and elements weren't searched for opposed orders of spins that no one atom holds, which could lower some of them.", "The RbCl in the mixture lies 5 meV per atom below its usual form, which is in space group Fm-3m (COD 9009736).", "The RbBr in the mixture lies 3 meV per atom below its usual form, which is in space group Fm-3m (COD 9009737).", "Each spin is spread over several atoms or lies between them. The spin density's absolute value adds up to 0.94 μB per formula unit, and the moments within atomic spheres, without their signs, to 0.10. The state that counts as parallel spins has a net moment of 1.00 μB per formula unit."], "on_the_method": {"known_error": "On compounds with a large volume per atom in our tests, it missed measured formation enthalpies by 0.06 eV per atom and volumes by 1.7% on average. Its competing phases and elements may have used any of our builds. Put on one zero, their energies agreed within 0.13 meV per atom in nine of ten, but about one magnetic run in fifty ended in another state."}}, "run_times": {"relaxation_and_ground_state": ["The learned potential PET-MAD, first guess at the structure, which DFT may not use (15 atoms): 14 s on 4 vCPUs (AMD EPYC).", "r²SCAN+rVV10 single point, 2 runs (15 atoms): 19 s (3×3×3 k-mesh, light settings) and 51 s (16 k-points, spin-polarised) on 4 vCPUs (Intel Xeon).", "r²SCAN+rVV10 single point, 14 runs (spin-polarised, light settings): from 6 s to 28 s (both of those: 15 atoms, 3×3×3 k-mesh) on 16 vCPUs (Intel Xeon), summing to 2.9 min.", "r²SCAN+rVV10 relaxation, 6 runs (15 atoms): from 17 s (4×4×4 k-mesh, 4 steps) to 38 s (4×4×4 k-mesh, spin-polarised, 5 steps) on 16 vCPUs (Intel Xeon), summing to 2.4 min.", "r²SCAN+rVV10 single point, 18 runs (spin-polarised): from 7 s (15 atoms, 2×2×2 k-mesh, light settings) to 4.2 min (30 atoms, 32 k-points) on 4 vCPUs (Intel Xeon), summing to 23 min.", "r²SCAN+rVV10 single point, 4 runs (30 atoms, spin-polarised): from 49 s to 1.9 min (both of those: 96 k-points) on 16 vCPUs (Intel Xeon), summing to 5.0 min.", "r²SCAN+rVV10 relaxation (30 atoms, 32 k-points, spin-polarised, 2 steps): 28 s on 16 vCPUs (Intel Xeon).", "r²SCAN+rVV10 single point with band energies, 2 runs (30 atoms, 32 k-points, spin-polarised): 96 s (bands at 44 k-points) and 3.0 min (bands at 10 k-points) on 16 vCPUs (Intel Xeon).", "Together these used 5.8 vCPU-hours."]}}